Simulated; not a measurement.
{"formula": "VN3S2Cl2", "space_group": "P-1", "property": "band gap", "method": {"name": "HSE06, without phonons or spin–orbit coupling, but for the values that name the coupling", "program": "dft", "known_error": "We have no test on such crystals, and in our tests on other compounds of early transition metals HSE06 was usually wider than the measured gap, mostly an edge of absorption, by 0.4 to 1.0 eV."}, "notes": ["Coordinates of k are in the reciprocal axes of the conventional cell."], "structure": {"cell": {"a": 5.635, "b": 6.852, "c": 7.698, "alpha": 95.36, "beta": 98.79, "gamma": 96.97}, "sites": [["V", "2i", 0.2362, 0.1533, 0.4793], ["N", "2i", 0.0113, 0.741, 0.928], ["N", "2i", 0.0663, 0.9232, 0.6441], ["N", "2i", 0.3426, 0.3051, 0.3365], ["S", "2i", 0.1845, 0.879, 0.8341], ["S", "2i", 0.26, 0.3641, 0.1457], ["Cl", "2i", 0.1826, 0.3814, 0.6927], ["Cl", "2i", 0.3788, 0.8718, 0.3272]], "relaxed_in": "r²SCAN+rVV10", "starting_structure": "a measured one from the Crystallography Open Database"}, "values": {"band_gap_eV": 1.57, "gap_type": "indirect", "valence_top_at": "zone-boundary point k = (0.5, 0, 0)", "conduction_bottom_at": "zone-boundary point k = (0.5, 0, −0.5)", "least_direct_gap_eV": 1.68, "least_direct_gap_at": "zone-boundary point k = (0.5, 0, 0)", "band_gap_with_spin_orbit_eV": 1.57}, "ground_state": {"method": "r²SCAN+rVV10", "program": "dft", "energy_above_hull_meV_per_atom": 322, "band_gap_eV": 0.8, "magnetic_order": "none"}, "notes_on_the_results": {"notes": ["Spin–orbit coupling doesn't change the gap in r²SCAN on this structure, and so is taken not to change HSE06's."]}, "run_times": {"this_property": ["HSE06 single point with band energies (16 atoms, 60 k-points, bands at 6 k-points): 24 s on 32 vCPUs (AMD EPYC).", "r²SCAN single point (16 atoms, 36 k-points): 10 s on 4 vCPUs (AMD EPYC).", "r²SCAN single point (16 atoms, 144 k-points): 10 s on 16 vCPUs (AMD EPYC).", "r²SCAN single point with band energies, 2 runs (16 atoms, 90 k-points): 12 s (bands at 245 k-points) and 13 s (bands at 60 k-points) on 16 vCPUs (AMD EPYC).", "r²SCAN+SOC single point with band energies (16 atoms, 60 k-points, with a search for the band edges over many further k-points): 18 s on 16 vCPUs (AMD EPYC).", "Together these used 28 vCPU-minutes.", "Of these, the runs added for a study of the band edges with spin–orbit coupling (methods run: r²SCAN, r²SCAN+SOC) used 15 vCPU-minutes.", "A calculation may also rest on runs that weren't added for it."]}}